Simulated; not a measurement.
{"formula": "Zn2SnSiAs4", "space_group": "I-4", "property": "point defect", "of": {"defect": "As vacancy"}, "method": {"name": "HSE06 supercell at one k-point, with the atoms held where r²SCAN left them after a search in PBEsol, and corrected for its size", "program": "VASP 6.6.1, with our DFT code for the band gap and the permittivities, and pydefect 0.10.1 for the correction", "known_error": "Seven anion vacancies' levels were 0.5 eV from measured ones on average."}, "notes": ["Charges from +3 to −1 were calculated, in a supercell of 48 atoms whose images lie 10.7 Å apart. There, at one mean-value k-point, away from Γ, VASP relaxed twelve defect structures with PBEsol, and then, with r²SCAN, the best at each charge that the defect held. A relaxation stops, often at its first step in the second functional, once it is predicted to gain under 4 meV more in the first or 8 meV in the second, and that gain is counted. One that runs out of steps may have up to 50 meV left. The size correction (after Kumagai and Oba) uses a static permittivity of 14.0 to 14.2 by axis."], "values": {"host_band_gap_eV": 1.36, "stable_charges": [1, 0, -1], "transition_levels": [{"charges": "+1/0", "above_valence_band_eV": 0.53, "below_conduction_band_eV": 0.83}, {"charges": "0/-1", "above_valence_band_eV": 0.9, "below_conduction_band_eV": 0.46}]}, "structure": {"cell": {"a": 5.733, "c": 11.356}, "sites": [["Zn", "2a", 0, 0, 0], ["Zn", "2c", 0, 0.5, 0.25], ["Sn", "2b", 0, 0, 0.5], ["Si", "2d", 0, 0.5, 0.75], ["As", "8g", 0.2297, 0.2454, 0.8672]], "relaxed_in": "r²SCAN", "starting_structure": "a calculated one from the Open Quantum Materials Database"}, "ground_state": {"method": "r²SCAN", "program": "our DFT code", "energy_above_hull_meV_per_atom": 7, "magnetic_order": "none"}, "notes_on_the_results": {"notes": ["VASP then ran HSE06 on three of the defect's structures and on the perfect cell, with the atoms held. Those are the states that were stable in r²SCAN or might become so, and the hybrid hasn't tested any other charge. The valence-band top is the perfect cell's highest level, moved by r²SCAN's step from its k-point to the true top, and the gap of 1.4 eV is HSE06's by our DFT code. These values leave out spin–orbit coupling, which narrows the ground state's gap by 0.10 eV.", "As the Fermi level rises through the gap, the defect's charge goes from +1 to 0, then −1. (+1/0) lies 0.53 eV above the valence-band top and 0.83 eV below the conduction-band bottom. (0/−1) lies 0.90 eV above the valence-band top and 0.46 eV below the conduction-band bottom.", "Counting from the valence-band top, the study from r²SCAN's energies, in the same gap, has (+1/0) at 0.50 eV; (0/−1) at 0.88 eV. Not all of that study's levels are settled.", "At a charge of +1, its nearest Si (at first 2.37 Å away) moves about 0.1 Å outwards, its 2 nearest Zn (at first 2.45 to 2.48 Å away) move about 0.35 Å outwards, and its nearest Sn (at first 2.61 Å away) moves about 0.55 Å inwards. At a charge of 0, with one unpaired electron and 41% of the atoms' spin on one Si and one Sn, its nearest Si (at first 2.37 Å away) moves about 0.1 Å inwards, its 2 nearest Zn (at first 2.45 to 2.48 Å away) move about 0.35 Å outwards, and its nearest Sn (at first 2.61 Å away) moves about 0.55 Å inwards. At a charge of −1, its nearest Si (at first 2.37 Å away) moves about 0.25 Å inwards, its 2 nearest Zn (at first 2.45 to 2.48 Å away) move by 0.1 to 0.4 Å outwards, and its nearest Sn (at first 2.61 Å away) moves about 0.6 Å inwards.", "The remaining notes are on the crystal's structure and ground state.", "At its size, the gap in r²SCAN is typically 20 to 40% too narrow, by our tests, and can be under half the real one."]}, "run_times": {"this_property": ["Our DFT code, r²SCAN single point (8 atoms, 4×4×4 k-mesh): 9 s on 4 vCPUs (AMD EPYC).", "Our DFT code, HSE06 single point with band energies (8 atoms, 75 k-points, bands at 3 k-points): 60 s on 16 vCPUs (AMD EPYC).", "Our DFT code, r²SCAN single point with band energies (8 atoms, 5×5×5 k-mesh, bands at 4 k-points): 12 s on 4 vCPUs (AMD EPYC).", "Our DFT code, r²SCAN DFPT Γ-point phonons, permittivity and Born charges with their ground state (8 atoms, 128 k-points, further k-points of its own for the field's response): 63 s on 16 vCPUs (AMD EPYC).", "pydefect, finite-size charge corrections, 13 runs: 2 to 3 s each on 4 vCPUs, summing to 29 s.", "Its runs, timed or not, include those on the perfect crystal, and the semilocal search for the defect's structures."]}}